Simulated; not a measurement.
{"formula": "Sr5Al2F16", "space_group": "Ccce", "property": "electric field gradients and quadrupole couplings", "method": {"name": "r²SCAN", "program": "dft", "known_error": "In our tests on 74 crystals, 83 quadrupole couplings of various elements lay typically 10% from the measured ones, and within 25% four times in five, though small ones can be far off."}, "notes": ["The gradients are for atoms at rest. Vzz is the tensor's principal value of largest size. A coupling is the size of eQVzz/h, for the isotope's tabulated quadrupole moment Q (Stone, IAEA, INDC(NDS)-0833, 2021). A site's number counts its element's sites in the structure's order.", "The remaining notes are on the crystal's structure and ground state.", "The gap of a halide in r²SCAN is typically 25 to 35% too narrow, by our tests."], "caution": "Some of these results are doubtful; see the notes after them.", "values": {"sites": {"Sr1": {"Vzz_1e21_V_per_m2": -6.67, "asymmetry": 0.04, "isotope": "87Sr", "quadrupole_coupling_size_MHz": 49.2, "highest_NQR_line_MHz": 8.2}, "Sr2": {"Vzz_1e21_V_per_m2": -2.16, "asymmetry": 0.74, "isotope": "87Sr", "quadrupole_coupling_size_MHz": 16.0, "highest_NQR_line_MHz": 2.54}, "Sr3": {"Vzz_1e21_V_per_m2": -4.93, "asymmetry": 0.99, "isotope": "87Sr", "quadrupole_coupling_size_MHz": 36.4, "highest_NQR_line_MHz": 5.55}, "Al": {"Vzz_1e21_V_per_m2": 0.54, "asymmetry": 0.6, "Vzz_axis": "towards a neighbouring F", "isotope": "27Al", "quadrupole_coupling_size_MHz": 1.92, "highest_NQR_line_MHz": 0.542}, "F1": {"Vzz_1e21_V_per_m2": 6.13, "asymmetry": 0.53}, "F2": {"Vzz_1e21_V_per_m2": 5.94, "asymmetry": 0.28}, "F3": {"Vzz_1e21_V_per_m2": 5.89, "asymmetry": 0.54}, "F4": {"Vzz_1e21_V_per_m2": 0.93, "asymmetry": 0.96}}}, "structure": {"origin_choice": 2, "cell": {"a": 7.458, "b": 12.485, "c": 14.089}, "sites": [["Sr", "4a", 0, 0.25, 0.25], ["Sr", "8g", 0, 0.25, 0.5332], ["Sr", "8h", 0.25, 0, 0.1223], ["Al", "8h", 0.25, 0, 0.3711], ["F", "16i", 0.0494, 0.0838, 0.8715], ["F", "16i", 0.148, 0.081, 0.4623], ["F", "16i", 0.164, 0.0841, 0.2792], ["F", "16i", 0.1906, 0.1979, 0.1038]], "relaxed_in": "r²SCAN", "starting_structure": "a measured one from the Crystallography Open Database"}, "ground_state": {"method": "r²SCAN", "program": "dft", "energy_above_hull_meV_per_atom": 0, "magnetic_order": "none"}, "notes_on_the_results": {"notes": ["By Löwdin's projections, Al's p orbital along the axis of Vzz holds 0.37 electrons, and the two across it 0.37 each on average. These counts move charge from anions to cations, so they compare only between sites with like neighbours, and to about 0.03 electron. So small an imbalance says little about the gradient.", "Where the asymmetry is near 1, Vzz's sign and axis say little."]}, "run_times": {"this_property": ["r²SCAN single point with electric field gradients (46 atoms, 75 k-points): 15 s on 16 vCPUs (AMD EPYC).", "r²SCAN single point (46 atoms, 75 k-points): 17 s on 16 vCPUs (AMD EPYC).", "Together these used 8.5 vCPU-minutes."]}}